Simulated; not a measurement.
{"film": "amorphous In–Ga oxide (In:Ga = 1:5)", "defect": "one added H", "series": "Added H atoms in amorphous In–Ga oxide (In:Ga = 1:5), from site to site", "method": "Plane-wave PAW DFT in our DFT code, at the one k-point (¼, ¼, ¼) and at the film's own fixed lattice. r²SCAN found the structures, with the middle of a smooth cutoff at 330 eV in the searches and then at 540 eV. HSE06, DD-PBE0 and HISS are single points at those structures, at 510 eV. DD-PBE0 has 1/ε∞ = 0.298 of exact exchange, by the film's calculated ε∞, and HISS is a double range-separated hybrid. An even number of electrons was relaxed without spin, and then tested for a lower magnetic state in r²SCAN, but in the hybrids only at saddles with a narrow gap. \"HSE06, relaxed\" is no single point, but has each structure converged again in HSE06. At each charge DFT relaxed starting structures about the site, and for a full shell that stayed there a learned potential proposed more. The lowest form at the site was taken, which needn't be the lowest in the cell. Where hops were searched, it then settled, step by step, into any lower minimum that it reaches with its electrons kept, either over less than 0.2 eV or, if that minimum is no hop away, by a way no higher than its lowest hop. Values are for the settled form unless they say otherwise. H was searched throughout one sphere, of radius 3.5 Å about an O, so its forms lie at different places. At +1 it's a hydroxyl. At −1 it was searched as H⁻ on metal, and separately as a hydroxyl beside two electrons that metals trap within 4.2 Å of the H, and a level takes the lower of those in each method unless it says otherwise. That second search mostly began by drawing two metals together as the O between them made way. It had no learned potential, hops or settling, so how fast its form arises is unknown, and charge 0 wasn't started from it. A hop moves an O or H by over 1.5 Å to another site, or changes what an H is bonded to. It keeps any trapped electrons at every minimum and saddle on its way, and in r²SCAN has a barrier back of at least 0.15 eV. Its barrier is r²SCAN's highest saddle over the start, with no zero-point energy or correction for images. Where it has several, those within 0.1 eV of that one were tested too, and some lower ones, as where its prefactor is large. Its rate adds the waiting time over any of them that lengthens the wait by a quarter or more in some method. An untested one may still be the slowest. A rate is along that one way, and counts no time in any minimum but the start. A hop's end may fall further. A single hop may be undone, so these aren't the activation energies of diffusion. Climbing-image nudged elastic bands (NEBs) ran towards the likeliest neighbouring minima. A saddle was sought at each hump, and any that converged was relaxed down both sides, until saddles, or NEBs with no hump, joined the two ends, or a few rounds had run. The lowest hops found are given, with each sort of end in turn. Rates are from harmonic transition-state theory with quantum modes and no thermal expansion, times Skodje and Truhlar's tunnelling factor for a parabolic barrier. A prefactor is one saddle's rate divided by exp(−barrier/kT), so it includes the zero-point energy, which the barrier leaves out. Every method's rate has r²SCAN's prefactor, in which any other mode within 15 cm⁻¹ of zero counts as 15. The modes are the whole cell's, at the lower cutoff. Structures and charges are r²SCAN's. In, Ga and Zn count as bonded to O within 2.65, 2.35 and 2.5 Å, and to H within 2.45, 2.2 and 2.25. A bond to O is broken or made if it passes that by 0.15 Å on both sides. Coordinates are in Å from the O, the vacant site, the H or the middle of two H.", "film's_making": "The film is modelled by 8 cubic, periodic and stoichiometric cells of 180 atoms, with no surface and no hydrogen of their own. A learned potential cooled each from a melt, at 10 K/ps from 1,900 to 700 K, at no pressure. r²SCAN relaxed the cells to zero pressure, though a cube keeps a shear stress of about 1 GPa, and aged them: it put a vacancy (neutral, and +2) or a proton at each O, or a hydride beside each metal atom, relaxed, undid that and relaxed again, and kept any form that was over 0.04 eV lower with no O–O or metal–metal bond. A wider search can still find lower ones. A sputtered or ALD film isn't made so, and its structure may differ.", "known_errors": "At 34 sites r²SCAN's search was repeated with twice the effort and another seed. Of their 50 lowest barriers, 37 stayed within 0.05 eV. The rest moved by a median of 24%, and three several-fold, mostly as the defect began in another form. At the full cutoff and with opposite finite differences, 12 hops' r²SCAN prefactors moved by 0.08 of a decade (root mean square; 20%), but the harmonic approximation itself wasn't tested. Converged again in cells eight times as large, in r²SCAN at the lower cutoff, 61 barriers moved by 0.10 eV (root mean square; 12% of their mean), and most where the defect rearranges the film widely. Nine more had saddles whose filled level lay over r²SCAN's conduction edge or within 0.3 eV of it, and at least four of those ionised. Even with their electrons kept at the defect, the nine fell by 25% on average (17% in HSE06 at those structures), and two by over 75%. At the same structures, 31 r²SCAN barriers differed in VASP by 0.05 eV (root mean square; 6%). Against the RPA at the same structures, 36 barriers of defects with H were on average 12% lower in r²SCAN, and 7 to 8% in HSE06 and DD-PBE0, while HISS's scattered by 12%. For 24 of bare vacancies, the root mean square difference was 5% in HSE06 and DD-PBE0, 10% in r²SCAN and 14% in HISS. ", "lab_check": "We found no measurement of single hops in a film, or of H⁻'s, so only H⁺'s long-range diffusion was tested. For H⁺ in crystalline In₂O₃, HSE06's diffusivity at 450 °C was 6 times the measured one, within our bar of 30 times, but its activation energy was 44% (0.21 eV) too high, which misses our bar of 25%. In amorphous InGaZnO₄, HSE06's diffusivity (a geometric mean of eight cells) was off from four measured ones by a factor of 12 (from the logarithms' root mean square), within the bar of 30, being about 12 times too low at 100 °C and 19 times too high at 400. Its activation energy was 54% (0.44 eV) over the slope through those four, which misses the bar of 25%, and the other methods' were 46 to 68% over. The search was widened after the first comparison, in which HSE06 had a factor of 14 and 61%. The four are from one study, by way of a later paper's figure, of films rich in H whose ratio we took to be 1:1:1, and don't lie on one line: deuterium's slope up to 200 °C is 0.89 eV, and H's from 300 °C is 1.29. In crystalline ZnO, where we set no bar as measured slopes disagree, HSE06's diffusivity at 300 °C was about 85 times two measured ones, which traps may lower. Models of films' anneals and transistors' drift that were built on like calculations have missed their tests against measurements.", "cell": {"atoms": "In12 Ga60 O108", "side_Å": 12.98, "film's_density_g/cm³": 5.5}, "site": "cell 2, site 177, an O that was chosen at random, apart from its cell's others", "charges": [{"charge": "+1", "start": {"hydrogen_is": "a hydroxyl", "hydrogen": [{"nearest_O_Å": 0.982, "next_O_Å": 1.78, "between_those_O_Å": 2.67, "nearest_O's_metals": "Ga at 1.86 Å (4 O), Ga at 1.96 Å (5 O)", "Bader_charge_e": 0.63}]}, "search": "18 relaxations at neighbouring places, 29 NEBs and 34 saddles", "hops": [{"hop": "the proton moves to another O", "saddles_on_the_way": 1, "H_moves_Å": [1.21], "film's_change": {"furthest_move": "Ga by 1.15 Å", "move_over_0.5_Å": "1 Ga and 1 O", "bonds_broken": "1 Ga–O", "bonds_made": "1 Ga–O"}, "saddle": {"its_unstable_mode_moves_most": "Ga", "hydrogen": [{"nearest_O_Å": 0.978, "next_O_Å": 2.17, "between_those_O_Å": 3.03, "nearest_O's_metals": "Ga at 1.98 Å (4 O), Ga at 2.00 Å (5 O), Ga at 2.23 Å (6 O)", "Bader_charge_e": 0.61}], "moving_O's_metals": "Ga at 1.78 Å (4 O), Ga at 1.83 Å (5 O)", "atoms_within_3.5_Å_of_the_moving_O_xyz": "O 0.00 0.00 0.00; Ga 0.55 -1.44 -0.91; Ga 0.68 1.52 0.76; H -0.31 0.82 -2.43; O 0.51 0.59 2.59; Ga -2.20 -0.95 1.37; O -0.23 2.77 -0.36; O -1.06 -2.38 -1.06; O -1.28 0.89 -2.40; O -2.88 -0.43 -0.18; O 1.71 -2.37 0.25; Ga -2.21 -1.06 -1.83; O 2.54 1.66 0.75; O -1.10 -2.26 1.94; O 1.39 -1.64 -2.50; Ga 0.65 -2.88 1.63; O -2.37 0.50 2.53", "imaginary_wavenumber_cm⁻¹": 111}, "end": {"hydrogen_is": "a hydroxyl", "hydrogen": [{"nearest_O_Å": 0.98, "next_O_Å": 2.07, "between_those_O_Å": 2.97, "nearest_O's_metals": "Ga at 1.98 Å (4 O), Ga at 2.00 Å (5 O), Ga at 2.28 Å (6 O)", "Bader_charge_e": 0.61}]}, "end_over_the_start_eV": {"r²SCAN": 0.14, "HSE06": 0.11, "DD-PBE0": 0.11, "HISS": 0.1, "HSE06, relaxed": 0.13}, "barrier_eV": {"r²SCAN": 0.74, "HSE06": 0.75, "DD-PBE0": 0.75, "HISS": 0.74, "HSE06, relaxed": 0.76}, "barrier's_range_across_methods": {"eV": 0.02, "percent_of_their_mean": 2}, "zero-point_change_eV": 0.01, "rates": {"100 °C": {"prefactor_THz": 1.6, "log10_of_the_rate_per_second": {"r²SCAN": 2.2, "HSE06": 2.1, "DD-PBE0": 2.2, "HISS": 2.2, "HSE06, relaxed": 2.0}, "range_in_decades": 0.2, "H's_rate_over_D's": 0.9}, "250 °C": {"prefactor_THz": 1.8, "log10_of_the_rate_per_second": {"r²SCAN": 5.1, "HSE06": 5.1, "DD-PBE0": 5.1, "HISS": 5.1, "HSE06, relaxed": 5.0}, "range_in_decades": 0.2, "H's_rate_over_D's": 1.0}, "400 °C": {"prefactor_THz": 1.9, "log10_of_the_rate_per_second": {"r²SCAN": 6.7, "HSE06": 6.7, "DD-PBE0": 6.7, "HISS": 6.7, "HSE06, relaxed": 6.6}, "range_in_decades": 0.1, "H's_rate_over_D's": 1.0}}}, {"hop": "the proton moves to another O", "saddles_on_the_way": 1, "H_moves_Å": [1.53], "film's_change": {"furthest_move": "O by 0.56 Å", "move_over_0.5_Å": "1 O", "bonds_broken": "1 Ga–O"}, "saddle": {"its_unstable_mode_moves_most": "H", "hydrogen": [{"nearest_O_Å": 1.169, "next_O_Å": 1.26, "between_those_O_Å": 2.39, "nearest_O's_metals": "Ga at 1.84 Å (4 O), Ga at 1.85 Å (4 O)", "Bader_charge_e": 0.63}], "atoms_within_3.5_Å_of_the_moving_H_xyz": "H 0.00 0.00 0.00; O 0.43 -1.02 0.36; O -0.36 1.21 0.04; Ga 1.05 -0.06 1.80; Ga -1.62 0.99 -1.27; O -1.45 -0.76 -1.83; Ga 0.61 -2.75 -0.28; O 0.74 1.70 2.43; Ga -0.41 2.80 1.20; O 1.58 -0.06 -2.84; O 2.83 0.15 1.65; O -2.81 -1.87 0.50; Ga -2.14 -2.47 -1.23", "imaginary_wavenumber_cm⁻¹": 866}, "end": {"hydrogen_is": "a hydroxyl", "hydrogen": [{"nearest_O_Å": 0.997, "next_O_Å": 1.64, "between_those_O_Å": 2.61, "nearest_O's_metals": "Ga at 1.86 Å (4 O), Ga at 2.00 Å (6 O)", "Bader_charge_e": 0.63}]}, "end_over_the_start_eV": {"r²SCAN": 0.93, "HSE06": 0.92, "DD-PBE0": 0.95, "HISS": 1.03, "HSE06, relaxed": 0.93}, "barrier_eV": {"r²SCAN": 1.14, "HSE06": 1.15, "DD-PBE0": 1.2, "HISS": 1.3, "HSE06, relaxed": 1.17}, "barrier's_range_across_methods": {"eV": 0.16, "percent_of_their_mean": 14}, "zero-point_change_eV": -0.16, "rates": {"100 °C": {"prefactor_THz": 1300.0, "log10_of_the_rate_per_second": {"r²SCAN": -0.3, "HSE06": -0.4, "DD-PBE0": -1.0, "HISS": -2.5, "HSE06, relaxed": -0.6}, "range_in_decades": 2.2, "H's_rate_over_D's": 4.0}, "250 °C": {"prefactor_THz": 360.0, "log10_of_the_rate_per_second": {"r²SCAN": 3.6, "HSE06": 3.5, "DD-PBE0": 3.0, "HISS": 2.0, "HSE06, relaxed": 3.3}, "range_in_decades": 1.6, "H's_rate_over_D's": 2.8}, "400 °C": {"prefactor_THz": 180.0, "log10_of_the_rate_per_second": {"r²SCAN": 5.7, "HSE06": 5.6, "DD-PBE0": 5.3, "HISS": 4.5, "HSE06, relaxed": 5.5}, "range_in_decades": 1.2, "H's_rate_over_D's": 2.2}}}, {"hop": "the proton moves to another O", "saddles_on_the_way": 2, "at_the_highest": "a rearrangement on the way", "H_moves_Å": [2.71], "film's_change": {"furthest_move": "Ga by 1.22 Å", "move_over_0.5_Å": "1 Ga and 1 O", "bonds_broken": "1 Ga–O", "bonds_made": "1 Ga–O"}, "saddle": {"its_unstable_mode_moves_most": "Ga", "hydrogen": [{"nearest_O_Å": 0.989, "next_O_Å": 1.85, "between_those_O_Å": 2.58, "nearest_O's_metals": "Ga at 1.85 Å (3 O), Ga at 2.04 Å (6 O), Ga at 2.20 Å (6 O)", "Bader_charge_e": 0.62}], "atoms_within_3.5_Å_of_the_moving_H_xyz": "H 0.00 0.00 0.00; O -0.78 -0.60 0.11; O 1.76 -0.34 0.43; Ga -0.10 -1.30 1.68; O 0.57 0.32 -2.22; Ga -0.23 -1.42 -1.86; O -1.18 2.01 -0.69; Ga -2.41 0.49 -0.46; Ga 0.53 2.05 -1.53; O -0.40 0.13 2.80; O 0.84 -2.63 -0.87; O 1.68 2.40 -0.13; O -1.95 -0.55 -2.14; Ga 2.42 -1.66 -0.64; Ga 2.59 1.22 1.08; O -2.97 0.82 1.36", "imaginary_wavenumber_cm⁻¹": 148}, "end": {"hydrogen_is": "a hydroxyl", "hydrogen": [{"nearest_O_Å": 0.984, "next_O_Å": 1.84, "between_those_O_Å": 2.63, "nearest_O's_metals": "Ga at 1.89 Å (4 O), Ga at 2.10 Å (6 O), Ga at 2.14 Å (6 O)", "Bader_charge_e": 0.6}]}, "end_over_the_start_eV": {"r²SCAN": 0.68, "HSE06": 0.64, "DD-PBE0": 0.64, "HISS": 0.65, "HSE06, relaxed": 0.64}, "barrier_eV": {"r²SCAN": 1.15, "HSE06": 1.16, "DD-PBE0": 1.18, "HISS": 1.22, "HSE06, relaxed": 1.17}, "barrier's_range_across_methods": {"eV": 0.07, "percent_of_their_mean": 6}, "zero-point_change_eV": 0.0, "rates": {"100 °C": {"prefactor_THz": 1.2, "log10_of_the_rate_per_second": {"r²SCAN": -3.5, "HSE06": -3.6, "DD-PBE0": -3.9, "HISS": -4.4, "HSE06, relaxed": -3.8}, "range_in_decades": 0.9, "H's_rate_over_D's": 1.0}, "250 °C": {"prefactor_THz": 1.1, "log10_of_the_rate_per_second": {"r²SCAN": 1.0, "HSE06": 0.9, "DD-PBE0": 0.7, "HISS": 0.3, "HSE06, relaxed": 0.7}, "range_in_decades": 0.7, "H's_rate_over_D's": 1.0}, "400 °C": {"prefactor_THz": 1.1, "log10_of_the_rate_per_second": {"r²SCAN": 3.4, "HSE06": 3.3, "DD-PBE0": 3.2, "HISS": 2.9, "HSE06, relaxed": 3.3}, "range_in_decades": 0.5, "H's_rate_over_D's": 1.0}}}]}, {"charge": "−1", "start": {"hydrogen_is": "H on metal", "hydrogen": [{"nearest_O_Å": 2.481, "its_metals": "Ga at 1.60 Å (4 O)", "Bader_charge_e": -0.42}]}, "search": "22 relaxations at neighbouring places, 13 NEBs and 17 saddles", "ionising": "It can give electrons to the conduction band, as it becomes a hydroxyl. In r²SCAN the lowest such way found has its top 1.45 eV over the start. That is only an upper bound, and has no rate, since the band lies well over its true edge at this k-point.", "hops": [{"hop": "H moves among the metals", "saddles_on_the_way": 3, "at_the_highest": "a rearrangement on the way", "H_moves_Å": [3.99], "film's_change": {"furthest_move": "Ga by 0.65 Å", "move_over_0.5_Å": "1 Ga and 2 O", "bonds_broken": "1 In–O and 1 Ga–O", "bonds_made": "1 Ga–O"}, "saddle": {"its_unstable_mode_moves_most": "Ga", "hydrogen": [{"nearest_O_Å": 2.367, "its_metals": "Ga at 1.72 Å (4 O), Ga at 1.98 Å (4 O)", "Bader_charge_e": -0.49}], "atoms_within_3.5_Å_of_the_moving_H_xyz": "H 0.00 0.00 0.00; Ga 0.82 0.72 -1.33; Ga -1.02 0.26 1.68; O 0.72 0.24 2.24; O -0.47 -0.04 -2.40; O 1.10 2.33 -0.45; O -2.19 1.43 0.81; O -1.96 -1.36 1.35; O 2.17 -0.55 -1.70; Ga -1.40 -2.78 0.31; O 2.19 -2.10 0.97; In 0.59 -1.93 -2.62; O -0.57 -3.05 -1.26; Ga 2.19 -0.92 2.48; O 3.27 0.50 1.15", "imaginary_wavenumber_cm⁻¹": 95}, "end": {"hydrogen_is": "H on metal", "hydrogen": [{"nearest_O_Å": 2.311, "its_metals": "Ga at 1.66 Å (4 O), Ga at 1.80 Å (4 O)", "Bader_charge_e": -0.47}]}, "end_over_the_start_eV": {"r²SCAN": 0.2, "HSE06": 0.06, "DD-PBE0": 0.01, "HISS": -0.1, "HSE06, relaxed": 0.05}, "barrier_eV": {"r²SCAN": 0.85, "HSE06": 0.76, "DD-PBE0": 0.73, "HISS": 0.65, "HSE06, relaxed": 0.75}, "barrier's_range_across_methods": {"eV": 0.2, "percent_of_their_mean": 27}, "zero-point_change_eV": 0.0, "other_saddles_that_slow_it": [{"over_r²SCAN's_highest_eV": {"r²SCAN": -0.07, "HSE06": -0.1, "DD-PBE0": -0.12, "HISS": -0.12}, "imaginary_wavenumber_cm⁻¹": 107, "zero-point_change_eV": 0.04, "prefactor_THz": {"100 °C": 0.35, "250 °C": 0.45, "400 °C": 0.5}}], "rates": {"100 °C": {"prefactor_THz": 4.1, "log10_of_the_rate_per_second": {"r²SCAN": 0.7, "HSE06": 2.2, "DD-PBE0": 2.6, "HISS": 3.7, "HSE06, relaxed": 2.3}, "range_in_decades": 3.0, "H's_rate_over_D's": 1.1}, "250 °C": {"prefactor_THz": 4.2, "log10_of_the_rate_per_second": {"r²SCAN": 3.9, "HSE06": 5.0, "DD-PBE0": 5.3, "HISS": 6.2, "HSE06, relaxed": 5.1}, "range_in_decades": 2.2, "H's_rate_over_D's": 1.1}, "400 °C": {"prefactor_THz": 4.2, "log10_of_the_rate_per_second": {"r²SCAN": 5.7, "HSE06": 6.6, "DD-PBE0": 6.8, "HISS": 7.5, "HSE06, relaxed": 6.6}, "range_in_decades": 1.8, "H's_rate_over_D's": 1.0}}, "notes": ["Its rates, and H's over D's (in r²SCAN), count the other saddle given too, while the barrier and the prefactor beside them are those of r²SCAN's highest alone. A height over it is from single points at both saddles, as the search left them, with spin tested only at a narrow gap. Relaxed HSE06 takes HSE06's."]}, {"hop": "from H on metal to a hydroxyl", "saddles_on_the_way": 1, "H_moves_Å": [3.22], "film's_change": {"furthest_move": "Ga by 0.85 Å", "move_over_0.5_Å": "1 Ga", "bonds_broken": "1 Ga–O"}, "saddle": {"its_unstable_mode_moves_most": "H", "hydrogen": [{"nearest_O_Å": 1.316, "next_O_Å": 2.7, "between_those_O_Å": 3.32, "nearest_O's_metals": "In at 2.11 Å (5 O), In at 2.13 Å (6 O), In at 2.17 Å (7 O)", "its_metals": "Ga at 1.60 Å (3 O), In at 2.38 Å (6 O)", "Bader_charge_e": 0.07}], "atoms_within_3.5_Å_of_the_moving_H_xyz": "H 0.00 0.00 0.00; O 0.22 -0.83 -1.00; Ga -0.45 0.09 1.53; In 1.62 0.67 -1.62; O -2.06 -1.02 1.41; In 1.56 -2.32 -0.34; O 0.64 -1.07 2.63; O 0.61 2.62 -1.20; O -2.61 -0.11 -1.43; O -2.39 1.93 -0.04; O 2.92 -0.86 -0.86; Ga -3.18 0.22 0.47; O -1.21 1.27 2.75; In -0.85 -1.55 -2.75; O 0.37 0.05 -3.43", "imaginary_wavenumber_cm⁻¹": 992}, "end": {"hydrogen_is": "a hydroxyl", "hydrogen": [{"nearest_O_Å": 0.988, "next_O_Å": 1.73, "between_those_O_Å": 2.66, "nearest_O's_metals": "Ga at 1.95 Å (6 O), Ga at 2.02 Å (5 O)", "Bader_charge_e": 0.61}], "trapped_electrons": {"of_the_highest_filled_level": "Ga with 3 O has 35% (and gains 0.92 e), In with 6 O has 4% (and gains 0.13 e)", "closest_of_those_metals": "Ga–In at 2.88 Å, against 3.69 in the perfect film"}}, "end_over_the_start_eV": {"r²SCAN": 0.52, "HSE06": 0.49, "DD-PBE0": 0.57, "HISS": 0.71, "HSE06, relaxed": 0.48}, "barrier_eV": {"r²SCAN": 1.55, "HSE06": 1.57, "DD-PBE0": 1.59, "HISS": 1.65, "HSE06, relaxed": 1.56}, "barrier's_range_across_methods": {"eV": 0.11, "percent_of_their_mean": 7}, "zero-point_change_eV": -0.04, "rates": {"100 °C": {"prefactor_THz": 86.0, "log10_of_the_rate_per_second": {"r²SCAN": -6.9, "HSE06": -7.2, "DD-PBE0": -7.6, "HISS": -8.4, "HSE06, relaxed": -7.2}, "range_in_decades": 1.4, "H's_rate_over_D's": 2.6}, "250 °C": {"prefactor_THz": 51.0, "log10_of_the_rate_per_second": {"r²SCAN": -1.2, "HSE06": -1.4, "DD-PBE0": -1.6, "HISS": -2.2, "HSE06, relaxed": -1.4}, "range_in_decades": 1.0, "H's_rate_over_D's": 1.9}, "400 °C": {"prefactor_THz": 41.0, "log10_of_the_rate_per_second": {"r²SCAN": 2.0, "HSE06": 1.9, "DD-PBE0": 1.7, "HISS": 1.2, "HSE06, relaxed": 1.9}, "range_in_decades": 0.8, "H's_rate_over_D's": 1.7}}, "notes": ["At the end, in r²SCAN, the highest filled level lies over the conduction edge or within 0.3 eV of it, so in a larger cell the band may take its electrons."]}]}], "note_on_the_runs": "A run of rough relaxations has up to four, with the time of all and the steps of the longest.", "run_times": ["rough r²SCAN relaxations of a search, in our DFT code, 11 runs (181 atoms): 380 to 2,917 s each on 4 vCPUs (AMD EPYC, Intel Xeon).", "rough r²SCAN bands, with their saddles and descents, in our DFT code, 31 runs (181 atoms): 384 to 2,544 s each on 8 vCPUs (AMD EPYC, Intel Xeon).", "rough r²SCAN bands, with their saddles and descents, in our DFT code, 11 runs (181 atoms): 241 to 6,419 s each on 4 vCPUs (AMD EPYC, Intel Xeon).", "r²SCAN saddle search and single point, in our DFT code, 6 runs (181 atoms): 237 to 694 s each on 8 vCPUs (AMD EPYC, Intel Xeon).", "single points in HSE06, DD-PBE0, HISS, with the search for lower states, in our DFT code, 10 runs (181 atoms): 42 to 59 s each on one H100.", "HSE06 saddle search and single point, in our DFT code, 5 runs (181 atoms): 31 to 34 s each on one H100.", "r²SCAN relaxation and single point, in our DFT code, 5 runs (181 atoms): 150 to 248 s each on 8 vCPUs (AMD EPYC, Intel Xeon).", "HSE06 relaxation and single point, in our DFT code, 5 runs (181 atoms): 25 to 29 s each on one H100.", "the whole cell's rough r²SCAN force constants, by finite differences, in our DFT code, 8 runs (181 atoms): 199 to 235 s each on one H100.", "single points in r²SCAN, HSE06, DD-PBE0, HISS, with the search for lower states, in our DFT code, 2 runs (181 atoms): 45 to 50 s each on one H100."]}